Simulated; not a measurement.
{"stack_from_the_bottom_up": "Ru(0001) | 7 atomic planes of Ta-terminated rock-salt TaN(111) | Cu(111)", "subject": "The electrical resistance and the adhesion of a thin crystalline layer between two conductors, as at the floor of a via in a chip's wiring.", "series": ["Ru(0001) | 7 atomic planes of Ta-terminated rock-salt TaN(111) | another conductor (what changes is that conductor, and with it the match of the lattices)", "Cu(111) | 7 atomic planes of Ta-terminated rock-salt TaN(111) | another conductor (what changes is that conductor, and with it the match of the lattices)", "Liners between Ru(0001) and Cu(111) (what changes is the liner, which is one sheet, a film of about 1 nm, or a few such films)"], "method": {"structure": "Plane-wave PAW r²SCAN in our DFT code, at 0 K, with a smooth cutoff centred on 510 eV and no spin–orbit coupling. The slab has 188 atoms and 74 Å², with vacuum beyond it and a dipole correction. Its crystals share one plane lattice, at which each bulk was relaxed along the normal. Each lead's outer planes keep that bulk's spacing, and the upper ones move as one block. The rest was relaxed with 12 k-points in the plane and 0.2 eV of Gaussian smearing, without spin.", "search": "The learned potentials PET-MAD-XS and PET-MAD proposed forms, in 810 relaxations and short anneals. Those varied each crystal's translation and twin, and the number of each lead's atoms at its face (by whole formula units), which come from or go to its bulk. The first, independent searches ended 0.00 and 0.04 J/m² over PET-MAD's lowest, and others went on from their forms, so a lower one may well exist. r²SCAN relaxed 6 forms, and the lowest that kept both leads' crystals whole is given. The faces, their terminations and orientation, and the repeat were chosen, and not searched. The interfaces were kept sharp, so mixing and reaction weren't tried. A separate search, which let N move, follows the structure.", "resistance": "Landauer transmission at zero bias between two semi-infinite perfect crystals, from plane-wave PAW DFT in our DFT code, in r²SCAN, PBEsol and LAK (the meta-GGA of Lebeda, Aschebrock and Kümmel), all on one structure. The junction's potential comes from a slab of 313 atoms, with about 15 Å or more of each crystal, k-points that span 38 Å or more, a Gaussian smearing of 0.1 eV and no search for lower electronic states. Each crystal's potential comes from a bulk run of its own. The plane waves fade out smoothly around 510 eV in r²SCAN, 480 eV in PBEsol and 570 eV in LAK. The conductance per area, G, is averaged over the electrons' energies at 300 K, with the atoms at rest, and is summed over 74 inequivalent k-points in r²SCAN, on a fixed mesh of 12×12. With G₁ and G₂ the perfect crystals' ballistic conductances, the specific resistance is 1/G − (1/G₁ + 1/G₂)/2, a formula that takes the arriving electrons' directions to be randomised. 1 fΩ m² is 10⁻¹⁵ Ω m².", "adhesion": "The work of adhesion parts two materials. A bare lead is left with a perfect, pure face, for which any atoms come from or go to its bulk, and a film stays on its other side. Each half keeps the stack's plane lattice, and was shaken and relaxed by r²SCAN, with no search for reconstructions. The energies are single points with 24 k-points and 0.15 eV of smearing, extrapolated to none, each with a search for lower electronic states, which tries other magnetic orders in r²SCAN only. PBEsol and RPBE use r²SCAN's structures, scaled evenly to their own mean volume of the two leads."}, "checks_and_errors": {"resistance": "This method missed its lab check. On sharp joins of 27 pairs of elemental metals, the main method differed from the resistances measured in cold, mostly sputtered multilayers by a factor of 1.8 on average, with 16 too high, and several off by over threefold. A magnet counted by a quarter of the sum of its two spins' resistances. Without the 4 pairs that mix most in those samples the mean factor was 1.6. Where two pairs' measurements differ by over 75%, it ordered them rightly 83% of the time. Through a layer of h-BN it was many orders of magnitude under the one measurement, whose transferred sheet may not have been in clean contact. We found no usable measurement for a conducting liner, a residue or a compound's join. As a second code, SIESTA with TBtrans repeated 88 of our smaller junctions in PBEsol, on the same structures and by the same formula. Of those, 53 had a liner or residue, and 81 were drawn at random. It gave no result on 2 more. It hadn't finished 2 more. Our DFT code's whole resistance differed from SIESTA's by a median 1.9%, and by at most 17%.", "adhesion": "Works of adhesion missed our lab check, on 12 similar pairs, nearly all with Cu. Clean cells at 0 K differed from the measurements, most of which were made hot, by 99% of their size on average (10 too high).", "our_tests_of_these_stacks": "In 12 stacks, longer leads with refined k-points moved the resistance by under 4%, but by 9% through graphene. In eight, denser k-points moved the work by under 1%. Relaxing 4 Å more of each lead moved the work by up to 3%, and the resistance by up to 4% in six joins and by 5, 9 and 21% through three crystalline films. In 11 such stacks drawn at random, a search of twice the effort from another seed found a form over 0.01 J/m² lower once, by 0.08 J/m². The match matters more: Mo(001) | TiN(001) | Mo(001) had about three times the resistance and twice the adhesion with Mo[100] along TiN[110], atom for atom, as with their cube axes aligned, at 8:9 cells.", "limits": "The film has no vacancies or grain boundaries, and its atoms are at rest, so it lacks a real film's own resistivity, and its resistance needn't rise with its thickness. A real liner is often amorphous, off its formula or oxidised. A small repeat has no widely spaced misfit dislocations, and fixes the crystals' orientation and strain. The given work keeps TaN's Ta face ideal, both in the stack and bare, though the bare face is only a local minimum. "}, "layers_in_r²SCAN": {"lower Ru": {"crystal": "hcp", "surface_cells": 12, "principal_strains_in_the_plane_percent": [-1.3, -1.3], "strain_along_the_normal_percent": 0.7}, "TaN": {"crystal": "rock salt", "surface_cells": 9, "principal_strains_in_the_plane_percent": [-0.9, -0.9], "height_from_its_lowest_atom_to_its_highest_A": 7.87, "mean_and_largest_distance_of_an_atom_from_its_crystal's_site_A": [0.14, 0.25], "least_angle_between_its_closest_rows_of_metal_atoms_and_those_of_the_crystal_below_deg": 30}, "upper Cu": {"crystal": "fcc", "surface_cells": 13, "principal_strains_in_the_plane_percent": [1.4, 1.4], "strain_along_the_normal_percent": -1.0, "least_angle_between_its_closest_rows_of_metal_atoms_and_those_of_the_crystal_below_deg": 14}, "atoms_added_to_the_lower_and_the_upper_lead's_perfect_face": [0, 0]}, "resistance": {"by_method": {"r²SCAN": {"specific_resistance_fOhm_m2": 1.62, "conductance_per_fOhm_m2": 0.4246, "perfect_crystal's_ballistic_conductance_per_fOhm_m2": {"lower Ru": 1.73, "upper Cu": 1.11}, "percent_of_channels_reflected": {"lower Ru": 75.5, "upper Cu": 61.8}, "percent_that_must_reflect_for_want_of_a_channel_at_the_same_wavevector_of_this_cell": {"lower Ru": 36.0, "upper Cu": 0.0}, "change_in_the_resistance_on_every_other_k_point_percent": -0.1}, "PBEsol": {"specific_resistance_fOhm_m2": 1.59, "conductance_per_fOhm_m2": 0.4293, "perfect_crystal's_ballistic_conductance_per_fOhm_m2": {"lower Ru": 1.72, "upper Cu": 1.11}, "percent_of_channels_reflected": {"lower Ru": 75.0, "upper Cu": 61.3}, "percent_that_must_reflect_for_want_of_a_channel_at_the_same_wavevector_of_this_cell": {"lower Ru": 35.0, "upper Cu": 0.0}, "change_in_the_resistance_on_every_other_k_point_percent": 0.1}, "LAK": {"specific_resistance_fOhm_m2": 1.62, "conductance_per_fOhm_m2": 0.4237, "perfect_crystal's_ballistic_conductance_per_fOhm_m2": {"lower Ru": 1.74, "upper Cu": 1.11}, "percent_of_channels_reflected": {"lower Ru": 75.6, "upper Cu": 61.9}, "percent_that_must_reflect_for_want_of_a_channel_at_the_same_wavevector_of_this_cell": {"lower Ru": 36.0, "upper Cu": 0.0}, "change_in_the_resistance_on_every_other_k_point_percent": -0.1}}, "range_across_methods_as_percent_of_their_mean": 2.2, "what_it_adds_to_a_via_of_10_by_10_nm_in_r²SCAN_ohm": 16.2}, "adhesion": {"lower Ru | TaN": {"work_of_adhesion_J_m2": {"r²SCAN": 5.79, "PBEsol": 6.02, "RPBE": 5.03}, "work_functions_of_the_parted_faces_in_r²SCAN_eV": {"lower half": 5.01, "upper half": 4.97}}, "TaN | upper Cu": {"work_of_adhesion_J_m2": {"r²SCAN": 4.02, "PBEsol": 4.25, "RPBE": 3.27}, "work_functions_of_the_parted_faces_in_r²SCAN_eV": {"lower half": 4.99, "upper half": 4.78}}}, "other_low_forms": [{"r²SCAN_energy_over_the_given_form_J_m2": 0.024, "atoms_added_to_the_lower_and_the_upper_lead's_perfect_face": [0, -1], "r²SCAN_specific_resistance_fOhm_m2": 1.76}], "with_copper_for_comparison": {"Cu(111) | 7 atomic planes of Ta-terminated rock-salt TaN(111) | Cu(111)": {"specific_resistance_fOhm_m2": {"r²SCAN": 2.15, "PBEsol": 2.08, "LAK": 2.22}, "least_work_of_adhesion_J_m2": {"r²SCAN": 4.02, "PBEsol": 4.27, "RPBE": 3.26}, "notes": ["These values are for the TaN's ideal Ta face. The lowest form that we found with N moved out from beneath such a face (2 N at the lower face and 2 N at the upper face, where each plane has 9 sites) is 0.63 J/m² lower in r²SCAN (8% of the two interfaces' summed works). Its resistance in fΩ m² is 3.26 in r²SCAN, 3.02 in PBEsol and 3.39 in LAK. Parting that form where it has such N takes 3.08 and 3.06 J/m² in r²SCAN, counted to bare TaN that keeps the moved N, and not to the ideal bare face, which mostly lies higher. That form also has the other twin and another number of atoms at a conductor's face."]}}, "bonds_and_charges_in_r²SCAN": {"lower Ru | TaN": {"spacing_of_the_two_first_layers_A": 2.23, "their_ranges_of_heights_A": [0.02, 0.02], "pairs_of_the_two_materials": {"Ru-N": {"shortest_A": 3.67}, "Ru-Ta": {"shortest_A": 2.45, "within_3.48_A": {"per_nm2": 48.7, "mean_A": 2.91}}}, "atoms_at_the_interface": {"lower Ru": {"Ru": {"atoms": 12, "mean_bader_charge_e": -0.35}}, "TaN": {"Ta": {"atoms": 9, "mean_bader_charge_e": 1.37}}}}, "TaN | upper Cu": {"spacing_of_the_two_first_layers_A": 2.19, "their_ranges_of_heights_A": [0.23, 0.49], "pairs_of_the_two_materials": {"N-Cu": {"shortest_A": 3.4}, "Ta-Cu": {"shortest_A": 2.46, "within_3.32_A": {"per_nm2": 50.0, "mean_A": 2.82}}}, "atoms_at_the_interface": {"TaN": {"Ta": {"atoms": 9, "mean_bader_charge_e": 1.27}}, "upper Cu": {"Cu": {"atoms": 13, "mean_bader_charge_e": -0.25}}}}, "the leads' deeper relaxed planes": {"lower Ru": {"Ru": {"atoms": 24, "mean_bader_charge_e": 0.0}}, "upper Cu": {"Cu": {"atoms": 26, "mean_bader_charge_e": 0.0}}}, "net_bader_charge_e_per_nm2": {"lower Ru": -5.7, "TaN": 10.2, "upper Cu": -4.5}}, "notes": ["These values are for the TaN's ideal Ta face. The lowest form that we found with N moved out from beneath such a face (2 N at the upper face, where each plane has 9 sites) is 0.29 J/m² lower in r²SCAN (7% of that interface's work). Its resistance in fΩ m² is 2.13 in r²SCAN, 1.99 in PBEsol and 2.2 in LAK. Parting that form where it has such N takes 3.09 J/m² in r²SCAN, counted to bare TaN that keeps the moved N, and not to the ideal bare face, which mostly lies higher."], "structure": {"about": "The relaxed slab. Its first 24 atoms and its next 26 are perfect crystal, which the lower and the upper lead continue.", "cell_A": [[9.2423, 0.0, 0.0], [-4.6212, 8.0041, 0.0], [0.0, 0.0, 42.0]], "atoms_A": [["Ru", 0.0, 0.0, 8.647], ["Ru", 0.0, 2.668, 8.647], ["Ru", 0.0, 5.336, 8.647], ["Ru", 4.621, 0.0, 8.647], ["Ru", 4.621, 2.668, 8.647], ["Ru", 4.621, 5.336, 8.647], ["Ru", -2.311, 6.67, 8.647], ["Ru", 2.311, 1.334, 8.647], ["Ru", 2.311, 4.002, 8.647], ["Ru", 2.311, 6.67, 8.647], ["Ru", 6.932, 1.334, 8.647], ["Ru", -2.311, 4.002, 8.647], ["Ru", -3.851, 6.67, 6.5], ["Ru", 0.77, 1.334, 6.5], ["Ru", 0.77, 4.002, 6.5], ["Ru", 0.77, 6.67, 6.5], ["Ru", 5.391, 1.334, 6.5], ["Ru", 5.391, 4.002, 6.5], ["Ru", -1.54, 5.336, 6.5], ["Ru", 3.081, 0.0, 6.5], ["Ru", 3.081, 2.668, 6.5], ["Ru", 3.081, 5.336, 6.5], ["Ru", 7.702, 0.0, 6.5], ["Ru", -1.54, 2.668, 6.5], ["Cu", 3.865, 1.834, 33.402], ["Cu", 1.376, 2.449, 33.402], ["Cu", -1.112, 3.065, 33.402], ["Cu", 5.642, 3.681, 33.402], ["Cu", 3.154, 4.296, 33.402], ["Cu", 0.666, 4.912, 33.402], ["Cu", -1.823, 5.528, 33.402], ["Cu", 4.931, 6.143, 33.402], ["Cu", 2.443, 6.759, 33.402], ["Cu", -0.045, 7.375, 33.402], ["Cu", -2.534, 7.99, 33.402], ["Cu", 8.841, 0.602, 33.402], ["Cu", 6.353, 1.218, 33.402], ["Cu", 5.287, 2.244, 35.447], ["Cu", 2.798, 2.86, 35.447], ["Cu", 0.31, 3.475, 35.447], ["Cu", -2.178, 4.091, 35.447], ["Cu", 4.576, 4.707, 35.447], ["Cu", 2.087, 5.322, 35.447], ["Cu", -0.401, 5.938, 35.447], ["Cu", -2.889, 6.554, 35.447], ["Cu", 3.865, 7.17, 35.447], ["Cu", 1.376, 7.785, 35.447], ["Cu", 3.509, 0.397, 35.447], ["Cu", 1.021, 1.013, 35.447], ["Cu", 7.775, 1.628, 35.447], ["Ru", 5.406, 6.558, 15.109], ["Ru", 0.768, 1.334, 15.102], ["Ru", 0.787, 3.888, 15.11], ["Ru", 0.769, 6.674, 15.096], ["Ru", 5.407, 1.223, 15.103], ["Ru", 5.387, 4.004, 15.096], ["Ru", -1.461, 5.403, 15.089], ["Ru", 2.968, 0.037, 15.095], ["Ru", 3.159, 2.733, 15.089], ["Ru", 2.97, 5.374, 15.096], ["Ru", 7.782, 0.066, 15.095], ["Ru", 7.591, 2.704, 15.095], ["Ru", -4.602, 7.988, 12.912], ["Ru", -0.034, 2.656, 12.915], ["Ru", 0.02, 5.321, 12.909], ["Ru", -0.034, 7.992, 12.913], ["Ru", 4.64, 2.652, 12.91], ["Ru", 4.588, 5.325, 12.914], ["Ru", -2.316, 6.67, 12.933], ["Ru", 2.307, 1.362, 12.916], ["Ru", 2.306, 4.002, 12.933], ["Ru", 2.307, 6.698, 12.915], ["Ru", 6.927, 1.333, 12.933], ["Ru", -2.314, 4.029, 12.916], ["Ru", -3.854, 6.663, 10.786], ["Ru", 0.767, 1.334, 10.797], ["Ru", 0.767, 3.995, 10.785], ["Ru", 0.767, 6.67, 10.795], ["Ru", 5.389, 1.328, 10.785], ["Ru", 5.388, 4.002, 10.796], ["Ru", -1.538, 5.34, 10.782], ["Ru", 3.071, 0.004, 10.782], ["Ru", 3.083, 2.672, 10.783], ["Ru", 3.071, 5.34, 10.782], ["Ru", 7.704, 0.004, 10.783], ["Ru", -1.55, 2.672, 10.782], ["Ta", 3.904, 4.893, 17.334], ["Ta", 0.739, 4.96, 17.312], ["Ta", -2.357, 4.854, 17.312], ["Ta", -3.866, 7.614, 17.336], ["Ta", 2.261, 7.525, 17.325], ["Ta", -0.713, 7.569, 17.332], ["Ta", 2.261, 2.195, 17.329], ["Ta", -0.716, 2.225, 17.336], ["Ta", 5.37, 2.286, 17.318], ["N", 3.812, 6.69, 18.696], ["N", 0.731, 6.646, 18.787], ["N", -2.268, 6.672, 18.454], ["N", 0.711, 1.318, 18.78], ["N", 6.957, 1.344, 18.463], ["N", 3.817, 1.357, 18.679], ["N", 2.325, 4.036, 18.452], ["N", -0.804, 4.022, 18.687], ["N", 5.354, 3.995, 18.776], ["Ta", 5.493, 5.885, 19.849], ["Ta", 2.276, 5.642, 19.982], ["Ta", -0.931, 5.837, 20.02], ["Ta", 2.253, 0.312, 19.915], ["Ta", 8.3, 0.513, 20.02], ["Ta", 5.479, 0.517, 19.837], ["Ta", 3.674, 3.176, 19.979], ["Ta", 0.87, 3.193, 19.835], ["Ta", 6.89, 2.98, 19.942], ["N", -3.98, 7.534, 21.278], ["N", 2.147, 7.425, 21.277], ["N", -0.724, 7.738, 21.13], ["N", 2.173, 2.111, 21.272], ["N", -0.705, 2.39, 21.15], ["N", 5.243, 2.203, 21.242], ["N", 3.983, 4.954, 21.13], ["N", 0.619, 4.851, 21.244], ["N", -2.477, 4.746, 21.265], ["Ta", -2.267, 6.643, 22.385], ["Ta", 3.69, 6.497, 22.573], ["Ta", 0.49, 6.631, 22.503], ["Ta", 3.743, 1.325, 22.603], ["Ta", 0.511, 1.322, 22.521], ["Ta", 6.958, 1.316, 22.351], ["Ta", 5.202, 3.927, 22.569], ["Ta", 2.305, 4.035, 22.393], ["Ta", -0.894, 4.021, 22.594], ["N", 2.1, 0.391, 23.686], ["N", 8.282, 0.294, 23.749], ["N", 5.369, 0.394, 23.706], ["N", 3.597, 3.085, 23.863], ["N", 0.743, 3.132, 23.729], ["N", 6.794, 3.035, 23.761], ["N", 5.401, 5.79, 23.676], ["N", 2.038, 5.723, 23.802], ["N", -0.909, 5.683, 23.924], ["Ta", -0.959, 7.505, 24.972], ["Ta", -3.996, 7.498, 25.019], ["Ta", 2.174, 7.519, 25.073], ["Ta", 5.223, 2.151, 24.956], ["Ta", 2.16, 2.101, 25.068], ["Ta", -0.881, 2.124, 24.969], ["Ta", -2.51, 4.814, 25.07], ["Ta", 3.737, 4.888, 24.956], ["Ta", 0.632, 4.759, 25.187], ["Cu", 8.671, 0.398, 27.173], ["Cu", 6.456, 1.331, 27.143], ["Cu", 3.892, 1.615, 27.162], ["Cu", 0.838, 2.416, 27.255], ["Cu", -1.363, 3.437, 27.169], ["Cu", 5.395, 3.646, 27.144], ["Cu", 2.854, 3.858, 27.16], ["Cu", 0.633, 4.917, 27.638], ["Cu", -1.616, 5.912, 27.24], ["Cu", 5.118, 6.034, 27.18], ["Cu", 2.68, 6.293, 27.267], ["Cu", 0.383, 7.341, 27.176], ["Cu", 1.99, 0.14, 27.172], ["Cu", 0.978, 0.977, 29.304], ["Cu", 7.787, 1.67, 29.241], ["Cu", 5.275, 2.217, 29.249], ["Cu", 2.743, 2.742, 29.296], ["Cu", 0.237, 3.445, 29.443], ["Cu", -2.264, 4.164, 29.285], ["Cu", 4.493, 4.669, 29.249], ["Cu", 2.115, 5.259, 29.451], ["Cu", -0.417, 5.991, 29.451], ["Cu", -2.912, 6.575, 29.308], ["Cu", 3.889, 7.128, 29.308], ["Cu", 1.476, 7.775, 29.288], ["Cu", 3.528, 0.33, 29.257], ["Cu", 2.441, 1.391, 31.352], ["Cu", -0.059, 2.002, 31.383], ["Cu", 6.696, 2.648, 31.322], ["Cu", 4.212, 3.248, 31.327], ["Cu", 1.729, 3.845, 31.4], ["Cu", -0.792, 4.496, 31.396], ["Cu", 5.967, 5.109, 31.35], ["Cu", 3.525, 5.73, 31.386], ["Cu", 1.029, 6.354, 31.396], ["Cu", -1.501, 6.97, 31.39], ["Cu", -3.966, 7.571, 31.372], ["Cu", 7.424, 0.196, 31.347], ["Cu", 4.93, 0.794, 31.326]]}, "forms_with_N_moved_into_an_interface": {"method": "A separate search moved N from the plane just beneath either Ta face into the interface, and left vacancies. An N counts as moved if it ends beyond the outer Ta plane's mean height. In 225 relaxations, the learned potentials PET-MAD-XS and PET-MAD varied how many moved, their places and the crystals' translation. r²SCAN relaxed their lowest form for 3 counts of moved N. The share between the two faces is the potentials' choice, and an energy covers both. N wasn't taken from deeper planes or dissolved in a neighbour, so a lower form may well exist, and no barrier was calculated. The single points, transmissions and partings are made as for the given form, and the last two only where this one is lower.", "r²SCAN_energy_over_the_lowest_ideal_form_on_the_relaxations'_k_points_J_m2": {"0 N at the lower face and 1 at the upper": -0.14, "0 N at the lower face and 2 at the upper": -0.29, "1 N at the lower face and 2 at the upper": -0.27}, "the_lowest": {"form": "At TaN | upper Cu, 2 N, for a plane's 9, lie 1.0 Å beyond the mean height of the TaN's outer Ta plane, and 2.0 to 2.1 Å from the nearest atom (Cu) of the other material.", "single_point_energy_over_the_given_form_J_m2": {"r²SCAN": -0.29, "PBEsol": -0.14, "RPBE": -0.2}, "specific_resistance_fOhm_m2": {"r²SCAN": 2.13, "PBEsol": 1.99, "LAK": 2.2}, "work_of_adhesion_with_the_moved_N_left_on_the_TaN_J_m2": {"TaN | upper Cu": {"r²SCAN": 3.09, "PBEsol": 3.3, "RPBE": 2.31}}, "notes": ["Its work is counted to a bare face that keeps that N, whereas the given form's is counted to the ideal one. So it can be the smaller though this stack is lower, and a cut that takes the N from the TaN wasn't tried.", "The TaN's distortion and the other material's face can change too, so the changes in energy and resistance needn't be the moved N's alone."], "structure": {"about": "The relaxed slab. Its first 24 atoms and its next 26 are perfect crystal, which the lower and the upper lead continue.", "cell_A": [[9.2423, 0.0, 0.0], [-4.6212, 8.0041, 0.0], [0.0, 0.0, 42.0]], "atoms_A": [["Ru", 0.0, 0.0, 8.647], ["Ru", 0.0, 2.668, 8.647], ["Ru", 0.0, 5.336, 8.647], ["Ru", 4.621, 0.0, 8.647], ["Ru", 4.621, 2.668, 8.647], ["Ru", 4.621, 5.336, 8.647], ["Ru", -2.311, 6.67, 8.647], ["Ru", 2.311, 1.334, 8.647], ["Ru", 2.311, 4.002, 8.647], ["Ru", 2.311, 6.67, 8.647], ["Ru", 6.932, 1.334, 8.647], ["Ru", -2.311, 4.002, 8.647], ["Ru", -3.851, 6.67, 6.5], ["Ru", 0.77, 1.334, 6.5], ["Ru", 0.77, 4.002, 6.5], ["Ru", 0.77, 6.67, 6.5], ["Ru", 5.391, 1.334, 6.5], ["Ru", 5.391, 4.002, 6.5], ["Ru", -1.54, 5.336, 6.5], ["Ru", 3.081, 0.0, 6.5], ["Ru", 3.081, 2.668, 6.5], ["Ru", 3.081, 5.336, 6.5], ["Ru", 7.702, 0.0, 6.5], ["Ru", -1.54, 2.668, 6.5], ["Cu", -2.825, 6.257, 33.478], ["Cu", 3.929, 6.873, 33.478], ["Cu", 1.44, 7.489, 33.478], ["Cu", 3.573, 0.1, 33.478], ["Cu", 1.085, 0.716, 33.478], ["Cu", 7.839, 1.332, 33.478], ["Cu", 5.351, 1.948, 33.478], ["Cu", 2.862, 2.563, 33.478], ["Cu", 0.374, 3.179, 33.478], ["Cu", -2.114, 3.795, 33.478], ["Cu", 4.64, 4.41, 33.478], ["Cu", 2.151, 5.026, 33.478], ["Cu", -0.337, 5.642, 33.478], ["Cu", -1.403, 6.668, 35.523], ["Cu", -3.892, 7.284, 35.523], ["Cu", 2.862, 7.899, 35.523], ["Cu", 4.995, 0.511, 35.523], ["Cu", 2.507, 1.127, 35.523], ["Cu", 0.019, 1.742, 35.523], ["Cu", 6.773, 2.358, 35.523], ["Cu", 4.284, 2.974, 35.523], ["Cu", 1.796, 3.589, 35.523], ["Cu", -0.692, 4.205, 35.523], ["Cu", 6.062, 4.821, 35.523], ["Cu", 3.573, 5.436, 35.523], ["Cu", 1.085, 6.052, 35.523], ["Ru", -3.771, 6.738, 15.101], ["Ru", 0.662, 1.374, 15.097], ["Ru", 0.853, 4.073, 15.091], ["Ru", 0.665, 6.709, 15.092], ["Ru", 5.472, 1.404, 15.098], ["Ru", 5.282, 4.04, 15.102], ["Ru", -1.525, 5.227, 15.099], ["Ru", 3.077, -0.001, 15.099], ["Ru", 3.102, 2.554, 15.117], ["Ru", 3.08, 5.334, 15.105], ["Ru", 3.1, 7.893, 15.1], ["Ru", 7.688, 2.671, 15.097], ["Ru", -0.004, 0.0, 12.931], ["Ru", -0.004, 2.699, 12.912], ["Ru", -0.006, 5.338, 12.935], ["Ru", 4.617, 0.03, 12.912], ["Ru", 4.615, 2.669, 12.933], ["Ru", 4.617, 5.366, 12.915], ["Ru", -2.292, 6.656, 12.909], ["Ru", 2.28, 1.323, 12.918], ["Ru", 2.33, 3.985, 12.914], ["Ru", 2.278, 6.657, 12.913], ["Ru", 6.95, 1.318, 12.912], ["Ru", 6.898, 3.991, 12.914], ["Ru", -3.849, 6.674, 10.783], ["Ru", 0.761, 1.338, 10.783], ["Ru", 0.773, 4.006, 10.784], ["Ru", 0.761, 6.674, 10.783], ["Ru", 5.394, 1.338, 10.784], ["Ru", 5.381, 4.006, 10.783], ["Ru", -1.544, 5.33, 10.784], ["Ru", 3.078, 0.001, 10.796], ["Ru", 3.077, 2.662, 10.786], ["Ru", 3.078, 5.336, 10.797], ["Ru", 7.699, -0.006, 10.786], ["Ru", -1.544, 2.669, 10.796], ["Ta", 1.6, 0.89, 17.31], ["Ta", 7.655, 0.951, 17.306], ["Ta", 4.571, 0.846, 17.327], ["Ta", 3.063, 3.605, 17.34], ["Ta", -0.056, 3.506, 17.307], ["Ta", 6.193, 3.537, 17.34], ["Ta", 4.577, 6.187, 17.334], ["Ta", 1.599, 6.216, 17.332], ["Ta", -1.58, 6.282, 17.328], ["N", 1.511, 2.676, 18.647], ["N", -1.527, 2.663, 18.764], ["N", 4.614, 2.668, 18.528], ["N", 3.107, 5.303, 18.798], ["N", -0.01, 5.345, 18.406], ["N", 6.141, 5.319, 18.698], ["N", -0.009, 0.025, 18.395], ["N", 6.141, 0.0, 18.688], ["N", -1.523, 7.988, 18.786], ["Ta", 3.135, 1.848, 19.926], ["Ta", 0.018, 1.614, 19.923], ["Ta", 6.068, 1.858, 19.94], ["Ta", 4.628, 4.306, 20.054], ["Ta", 1.389, 4.521, 19.88], ["Ta", -1.403, 4.524, 19.88], ["Ta", -3.23, 7.192, 19.879], ["Ta", 3.214, 7.194, 19.868], ["Ta", 0.01, 6.929, 19.944], ["N", 2.848, 3.519, 21.205], ["N", -0.001, 3.5, 21.225], ["N", 6.408, 3.517, 21.217], ["N", 4.612, 6.233, 21.238], ["N", 1.686, 6.22, 21.218], ["N", -1.676, 6.231, 21.209], ["N", 1.663, 0.849, 21.258], ["N", 7.593, 0.858, 21.24], ["N", 4.616, 0.796, 21.185], ["Ta", 4.628, 2.712, 22.323], ["Ta", 1.407, 2.533, 22.617], ["Ta", -1.394, 2.529, 22.612], ["Ta", 6.105, 5.21, 22.452], ["Ta", 3.145, 5.203, 22.449], ["Ta", 0.002, 5.409, 22.52], ["Ta", -1.404, 7.887, 22.596], ["Ta", 0.006, 0.078, 22.562], ["Ta", 1.421, 7.887, 22.599], ["N", 4.63, 4.366, 23.782], ["N", 1.563, 4.392, 23.734], ["N", -1.574, 4.399, 23.723], ["N", -3.106, 7.027, 23.717], ["N", 3.117, 7.008, 23.708], ["N", 0.006, 7.067, 26.005], ["N", 3.133, 1.789, 23.691], ["N", 0.008, 1.715, 26.002], ["N", 6.131, 1.78, 23.696], ["Ta", 6.127, 3.509, 25.031], ["Ta", 3.114, 3.539, 25.028], ["Ta", -0.022, 3.498, 24.968], ["Ta", -1.522, 6.178, 24.964], ["Ta", 4.637, 6.129, 25.029], ["Ta", 1.528, 6.177, 24.961], ["Ta", 4.625, 0.832, 24.967], ["Ta", 1.554, 0.851, 24.953], ["Ta", 7.725, 0.806, 24.953], ["Cu", 2.234, 4.852, 27.23], ["Cu", -0.157, 5.497, 27.29], ["Cu", -3.031, 6.254, 27.231], ["Cu", 3.707, 6.879, 27.308], ["Cu", 1.459, 7.708, 27.282], ["Cu", -1.272, 7.996, 27.285], ["Cu", 0.929, 0.594, 27.515], ["Cu", 7.807, 1.516, 27.504], ["Cu", 5.444, 2.093, 27.232], ["Cu", 2.949, 2.356, 27.302], ["Cu", 0.543, 3.101, 27.516], ["Cu", -2.003, 3.969, 27.309], ["Cu", 4.631, 4.393, 27.189], ["Cu", 3.58, 5.423, 29.358], ["Cu", 1.134, 6.074, 29.335], ["Cu", -1.414, 6.601, 29.335], ["Cu", -3.933, 7.217, 29.438], ["Cu", 2.833, 7.933, 29.407], ["Cu", 4.938, 0.538, 29.331], ["Cu", 2.48, 1.083, 29.409], ["Cu", 0.011, 1.737, 29.525], ["Cu", 6.731, 2.414, 29.434], ["Cu", 4.279, 2.981, 29.356], ["Cu", 1.862, 3.585, 29.436], ["Cu", -0.655, 4.201, 29.412], ["Cu", 6.042, 4.808, 29.36], ["Cu", 4.991, 5.826, 31.448], ["Cu", 2.506, 6.455, 31.426], ["Cu", 0.014, 7.073, 31.4], ["Cu", -2.468, 7.672, 31.439], ["Cu", 8.896, 0.28, 31.469], ["Cu", 6.396, 0.918, 31.438], ["Cu", 3.926, 1.534, 31.426], ["Cu", 1.456, 2.152, 31.469], ["Cu", -1.067, 2.775, 31.471], ["Cu", 5.689, 3.385, 31.448], ["Cu", 3.228, 4.001, 31.448], ["Cu", 0.735, 4.623, 31.44], ["Cu", -1.768, 5.224, 31.428]]}}}, "run_times": ["r²SCAN relaxation of a bulk crystal, in our DFT code, 3 runs (1 to 2 atoms): 4 to 8 s each on 8 vCPUs (AMD EPYC).", "r²SCAN relaxation of the bulk crystals on their common plane lattice, in our DFT code (2 atoms): 33 s on 16 vCPUs (AMD EPYC).", "search for the stack's forms with the learned potentials PET-MAD-XS and PET-MAD, 4 runs (188 atoms): 1,433 to 2,164 s each on 16 vCPUs (AMD EPYC, Intel Xeon).", "r²SCAN relaxation of the stack, in our DFT code, 6 runs (186 to 188 atoms): 47 to 79 s each on one H200.", "r²SCAN single point of a strained bulk crystal, in our DFT code (1 atoms): 24 s on 16 vCPUs (AMD EPYC).", "r²SCAN single point, in our DFT code, 6 runs (60 to 188 atoms): 41 to 188 s each on one H200.", "r²SCAN relaxation of one of the parted halves, in our DFT code, 4 runs (60 to 128 atoms): 11 to 55 s each on one H200.", "PBEsol relaxation of a bulk crystal, in our DFT code, 2 runs (1 to 2 atoms): 6 to 10 s each on 8 vCPUs (AMD EPYC).", "PBEsol single point, in our DFT code, 5 runs (60 to 188 atoms): 19 to 103 s each on one H200.", "RPBE relaxation of a bulk crystal, in our DFT code, 2 runs (1 to 2 atoms): 6 to 10 s each on 8 vCPUs (AMD EPYC).", "RPBE single point, in our DFT code, 3 runs (60 to 188 atoms): 25 to 91 s each on one H100.", "RPBE single point, in our DFT code, 4 runs (65 to 188 atoms): 22 to 83 s each on one H200.", "r²SCAN transmission in our DFT code, 2 runs (312 to 313 atoms): 196 to 203 s each on one H200.", "PBEsol transmission in our DFT code (313 atoms): 178 s on one H200.", "LAK transmission in our DFT code, 2 runs (313 atoms): 234 to 251 s each on one H100.", "search for forms with N moved into an interface with the learned potentials PET-MAD-XS and PET-MAD (188 atoms): 899 s on 16 vCPUs (AMD EPYC).", "r²SCAN relaxation of the stack, in our DFT code, 3 runs (188 atoms): 51 to 65 s each on one H100.", "r²SCAN single point, in our DFT code, 2 runs (123 to 188 atoms): 134 to 179 s each on one H100.", "PBEsol single point, in our DFT code, 2 runs (123 to 188 atoms): 47 to 80 s each on one H100.", "r²SCAN relaxation of one of the parted halves, in our DFT code, 2 runs (65 to 123 atoms): 11 to 31 s each on one H100.", "r²SCAN single point, in our DFT code (65 atoms): 908 s on 16 vCPUs (AMD EPYC).", "PBEsol single point, in our DFT code (65 atoms): 335 s on 16 vCPUs (AMD EPYC).", "RPBE single point, in our DFT code (65 atoms): 493 s on 16 vCPUs (Intel Xeon).", "r²SCAN transmission in our DFT code (313 atoms): 220 s on one H100.", "PBEsol transmission in our DFT code (313 atoms): 198 s on one H100."]}